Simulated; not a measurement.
{"formula": "CrSe", "space_group": "P6_3/mmc", "property": "phonon spectrum", "method": {"name": "harmonic phonons by finite displacements in r²SCAN", "program": "The DFT code for the forces and phonopy 4.13 for the interpolation, with our own scripts for the force constants and sums", "known_error": "In our tests on crystals that r²SCAN makes magnetic metals, the highest optical frequency at Γ, without any longitudinal shift, was typically 4% from the measured one and at worst 19% (12 crystals), but it gave a stable ferromagnet (hcp Co) a large imaginary mode in two programs."}, "notes": ["The force constants are from frozen waves at 8 distinct wavevectors, on a superlattice that is at least 12 Å across.", "The electrons are smeared by 0.15 eV, which weakens any anomaly that comes from the Fermi surface.", "The sums over the modes are given whether or not the crystal survives to each temperature, and leave out anharmonicity, thermal expansion, the electrons' part and the spins' part.", "The k-points can move a metal's low modes far: in our tests a denser mesh raised one by half in one metal, and made a large imaginary one real in another.", "An instability that the Fermi surface causes between the calculated wavevectors could be missed, as could a weak one to a uniform strain.", "The Debye temperature is that of a Debye spectrum with the same mean frequency, and can lie far from the usual one, which rests on the sound waves.", "The dispersion's lines are in the reciprocal axes of the conventional cell, and run from Γ up to the wave that doubles the primitive cell. A point with * is interpolated, which is least sure for the lowest branches, and can make a real mode imaginary.", "The remaining notes are on the crystal's structure and ground state.", "A real form can lie above another if it is made at high pressure or temperature. DFT can also misrank two forms, as r²SCAN puts rutile above anatase, and hcp Co above bcc.", "Without a U, r²SCAN can turn an insulating sulfide or selenide with moments into a metal, as r²SCAN did GaV₄S₈ in our tests, though most such metals had no gap in HSE06 either.", "r²SCAN can give a metal moments that are too large, or that the real one lacks, and can choose the wrong order.", "r²SCAN's large moments on Cr made several metals' volumes over 5% too large in our tests.", "r²SCAN puts the magnetic metals Cr, Fe and Co too low in energy beside many of their compounds, so this crystal's energy above the hull may be too high."], "caution": "The crystal's structure or ground state is in some doubt; see the notes after the results.", "values": {"has_imaginary_modes": false, "highest_frequency_cm-1": 245, "optical_frequencies_at_gamma_cm-1": [125, 125, 129, 129, 136, 183, 187, 187, 245], "frequencies_at_zone_boundary_cm-1": {"A": [63, 63, 63, 63, 113, 113, 178, 178, 178, 178, 212, 212], "M": [75, 83, 96, 117, 135, 142, 148, 159, 179, 186, 187, 229], "L": [100, 100, 103, 103, 139, 139, 163, 163, 177, 177, 200, 200]}, "dispersion_cm-1": {"(ζ, 0, 0)": {"ζ = 0": [0, 0, 0, 125, 125, 129, 129, 136, 183, 187, 187, 245], "ζ = 1/8*": [24, 25, 57, 114, 129, 131, 132, 152, 178, 187, 192, 238], "ζ = 1/4": [45, 46, 104, 105, 133, 137, 141, 159, 172, 187, 198, 228], "ζ = 3/8*": [64, 67, 102, 126, 138, 141, 144, 147, 177, 186, 194, 227], "ζ = 1/2": [75, 83, 96, 117, 135, 142, 148, 159, 179, 186, 187, 229]}, "(ζ, ζ, 0)": {"ζ = 0": [0, 0, 0, 125, 125, 129, 129, 136, 183, 187, 187, 245], "ζ = 1/6*": [55, 67, 102, 111, 135, 139, 140, 163, 166, 189, 197, 224], "ζ = 1/4": [85, 103, 106, 121, 140, 143, 149, 151, 165, 183, 186, 220], "ζ = 1/3*": [104, 104, 113, 137, 140, 140, 155, 155, 155, 176, 176, 218], "ζ = 1/2": [75, 83, 96, 117, 135, 142, 148, 159, 179, 186, 187, 229]}, "(0, 0, ζ)": {"ζ = 0": [0, 0, 0, 125, 125, 129, 129, 136, 183, 187, 187, 245], "ζ = 1/8*": [16, 16, 35, 110, 110, 135, 143, 143, 185, 187, 187, 243], "ζ = 1/4*": [33, 33, 67, 94, 94, 132, 158, 158, 186, 186, 191, 235], "ζ = 3/8*": [48, 48, 78, 78, 93, 126, 169, 169, 183, 183, 200, 224], "ζ = 1/2": [63, 63, 63, 63, 113, 113, 178, 178, 178, 178, 212, 212]}}, "density_of_states": {"bin_width_cm-1": 20, "percent_of_modes": [0, 1, 3, 6, 12, 11, 15, 10, 19, 15, 5, 3, 0]}, "mean_frequency_cm-1": 143, "mean_frequency_by_element_cm-1": {"Cr": 155, "Se": 130}, "debye_temperature_of_the_mean_frequency_K": 274, "widest_gap_cm-1": 0, "zero_point_energy_meV_per_atom": 26.5, "vibrational_free_energy_meV_per_atom": {"50 K": 26, "100 K": 22, "200 K": 1, "298 K": -32, "600 K": -175, "1000 K": -425}, "vibrational_entropy_J_per_K_mol_atoms": {"50 K": 3.7, "100 K": 12.8, "200 K": 27.0, "298 K": 36.4, "600 K": 53.4, "1000 K": 66.1}, "isochoric_heat_capacity_J_per_K_mol_atoms": {"50 K": 8.3, "100 K": 17.6, "200 K": 22.7, "298 K": 23.9, "600 K": 24.7, "1000 K": 24.8}, "isochoric_specific_heat_at_298_K_J_per_g_K": 0.365, "mean_on_site_force_constant_N_per_m": {"Cr": 80, "Se": 87}, "rms_displacement_along_one_axis_at_298_K_Å": {"Cr": 0.101, "Se": 0.096}, "rms_displacement_along_one_axis_at_0_K_Å": {"Cr": 0.049, "Se": 0.044}, "rms_displacement_by_axis_at_298_K_Å": {"Cr": {"c": 0.091, "perpendicular to c": 0.105}, "Se": {"c": 0.104, "perpendicular to c": 0.092}}}, "structure": {"cell": {"a": 3.779, "c": 6.226}, "sites": [["Cr", "2a", 0, 0, 0], ["Se", "2c", "1/3", "2/3", 0.25]], "relaxed_in": "r²SCAN", "starting_structure": "a measured one from the Crystallography Open Database"}, "ground_state": {"method": "r²SCAN", "program": "dft", "energy_above_hull_meV_per_atom": 38, "magnetic_order": "ferromagnetic"}, "notes_on_the_results": {"notes": ["The zone's boundary is listed only where a wave doubles the cell. The softest mode there has 58% of its kinetic energy on Se and 42% on Cr, and moves the atoms mostly perpendicular to c.", "The spectrum has no gap wider than 6 cm⁻¹.", "The forces are those of its calculated ferromagnetic order at 0 K.", "The remaining notes are on the crystal's structure and ground state.", "Its volume ends 7% larger than in the measured structure from which it began, which is beyond the usual error.", "Another structure of this formula, one built by analogy with a form of MnSe, in space group Fm-3m, lies 9 meV per atom below the crystal.", "The Cr ions lie on a symmetry axis and, by a rough count from the net moment, may have their d level partly filled, and no run started from a Jahn–Teller distortion that alternates from ion to ion. So r²SCAN could have missed a gap that needs such a distortion, or an order of the orbitals or charges."]}, "run_times": {"this_property": ["r²SCAN single point (4 atoms, 2,560 k-points, spin-polarised): 40 s on 4 vCPUs (Intel Xeon).", "r²SCAN single point, 18 runs (spin-polarised): from 90 s (4 atoms, 2,560 k-points) to 8.5 min (16 atoms, 640 k-points) on 16 vCPUs (Intel Xeon), summing to 77 min.", "phonopy, phonon spectrum and thermal properties from given force constants (4 atoms): 2 s on 4 vCPUs (AMD EPYC).", "phonopy, phonon density of states from given force constants (4 atoms): 1 s on 4 vCPUs (AMD EPYC).", "phonopy, phonon dispersion from given force constants (4 atoms): 2 s on 4 vCPUs (AMD EPYC).", "Together these used 21 vCPU-hours."]}}